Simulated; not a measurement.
{"formula": "Rb2TlPuSe4", "space_group": "P2/m", "property": "plasma frequency and Fermi velocity", "method": {"name": "r²SCAN+rVV10", "program": "The DFT code and BoltzTraP2 26.3.1", "known_error": "In our tests on 28 metals, its plasma frequencies missed the measured ones by 13% in the median and were mostly too high, most of all in the magnets Fe and FeSn, at 1.7 and 2.6 times the measured."}, "notes": ["BoltzTraP2 interpolated the bands from 623 irreducible k-points. The sums over the Fermi surface are at 300 K, without spin–orbit coupling. The plasma frequency is Drude's, unscreened. All electrons are taken to have one mean free path λ, which isn't calculated. Correlations that make electrons heavier are left out.", "In reality an actinide's 5f bands are much changed by spin–orbit coupling and by correlation, which are left out, so these figures are only a rough guide wherever those bands reach the Fermi level.", "These are the figures of the magnetic order that is given, and can change much with that order.", "The remaining notes are on the crystal's structure and ground state.", "A partly filled 5f shell has several states in r²SCAN, and a calculation can end in one that is up to 0.1 eV per atom above the lowest, with another gap and another ranking of the magnetic orders.", "r²SCAN puts the filled 5f levels of plutonium too high and the empty ones too low, which can close a gap, and then makes its magnetic order unreliable.", "r²SCAN+rVV10 can give a metal moments that are too large, or that the real one lacks, and can choose the wrong order."], "caution": "The crystal's structure or ground state is in some doubt; see the notes after the results.", "structure": {"cell": {"a": 7.482, "b": 4.26, "c": 8.262, "beta": 107.92}, "sites": [["Rb", "1a", 0, 0, 0], ["Rb", "1e", 0.5, 0.5, 0], ["Tl", "1f", 0, 0.5, 0.5], ["Pu", "1g", 0.5, 0, 0.5], ["Se", "2m", 0.2415, 0, 0.6958], ["Se", "2n", 0.2804, 0.5, 0.2991]], "relaxed_in": "r²SCAN+rVV10", "starting_structure": "a calculated one from the Alexandria database"}, "values": {"plasma_frequency_eV": 1.36, "rms_fermi_velocity_1e5_m_per_s": 2.71, "resistivity_times_mean_free_path_1e-16_ohm_m2": 82.3, "lowest_plasma_frequency_eV": 0.46, "highest_plasma_frequency_eV": 1.83, "resistivity_times_mean_free_path_along_best_axis_1e-16_ohm_m2": 46.2, "resistivity_times_mean_free_path_along_worst_axis_1e-16_ohm_m2": 748, "spin_polarisation_of_current_percent": -32}, "ground_state": {"method": "r²SCAN+rVV10", "program": "dft", "energy_above_hull_meV_per_atom": 69, "magnetic_order": "ferromagnetic", "kind_of_order_is_decided_in_this_method": false}, "notes_on_the_results": {"notes": ["The plasma frequency is 1.83 eV along a, 1.41 along b and 0.46 normal to the ab plane, with a root mean square of 1.36.", "The resistivity times λ is 46.2 × 10⁻¹⁶ Ω m² along a, 74.2 along b and 748 normal to the ab plane, with a harmonic mean of 82.3.", "The mean plasma frequency is 0.80 eV for the majority spin and 1.10 eV for the minority spin, which add in squares. In these sums the two spins have 0.21 and 0.09 states per eV and atom, with root-mean-square velocities of 1.90 and 4.02 × 10⁵ m/s. With one relaxation time, the current's spin polarisation is 32%, in favour of the minority spin.", "The remaining notes are on the crystal's structure and ground state.", "The ground state's moments on plutonium are the spins alone, without the orbital moments that spin–orbit coupling brings. The real moments on plutonium, and their order, may be quite different, or they may vanish.", "The magnetic order is undecided, since the lowest states are too close to rank with confidence.", "Spin–orbit coupling takes the ground state's density of states at the Fermi level from 0.29 to 0.53 per eV per atom. So large a change may come from a sharp peak, and is then unreliable."]}, "run_times": {"this_property": ["r²SCAN+rVV10 single point with band energies, 5 runs (8 atoms, 360 k-points, spin-polarised): from 62 s (bands at 320 k-points) to 3.9 min (bands at 623 k-points) on 16 vCPUs, summing to 12 min.", "BoltzTraP2, band interpolation and Boltzmann transport, 3 runs (8 atoms, 5 bands): from 2 s (88 irreducible k-points) to 3 s (623 irreducible k-points) on 4 vCPUs (AMD EPYC), summing to 8 s.", "Together these used 3.2 vCPU-hours."]}}